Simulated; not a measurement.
{"formula": "ReO2", "space_group": "P2_1/c", "property": "electric field gradients and quadrupole couplings", "method": {"name": "r²SCAN", "program": "dft", "known_error": "In our tests on 74 crystals, none a known magnet or with a U, 83 quadrupole couplings lay typically 10% from the measured ones, but small ones can be far off, and in four salts with nearly degenerate d orbitals Fe's Mössbauer splittings were mostly 1.6 to 3 times too large."}, "notes": ["The gradients are for atoms at rest. Vzz is the tensor's principal value of largest size. A coupling is the size of eQVzz/h, for the isotope's tabulated quadrupole moment Q (Stone, IAEA, INDC(NDS)-0833, 2021). A site's number counts its element's sites in the structure's order. The gradients are calculated with harder PAW data than usual, which can change the gradients at elements other than Re by about a tenth.", "Spin–orbit coupling is left out, which can move the gradients at and beside Re. In our tests it moved some heavy elements' by next to nothing, and Bi's in Bi₂Se₃ by over half.", "The gradients are those of the magnetic state, whose order, uneven filling of the orbitals or slight distortion can give a site a gradient or an asymmetry that the structure's symmetry forbids. Where it makes a site's atoms differ, the largest is given. An NQR line leaves out the hyperfine field of that order, which would split it.", "The remaining notes are on the crystal's structure and ground state.", "Without a U, r²SCAN can turn an insulating oxide or halide with moments into a metal.", "The magnetic orders were compared without spin–orbit coupling, which is strong on Re, and can change which is lowest.", "r²SCAN can give a metal moments that are too large, or that the real one lacks, and can choose the wrong order."], "caution": "Some of these results are doubtful; see the notes after them.", "values": {"sites": {"Re": {"Vzz_1e21_V_per_m2": 7.28, "asymmetry": 0.17, "Vzz_axis": "at 47° to its shortest bond (to O)", "isotope": "187Re", "quadrupole_coupling_size_MHz": 342, "highest_NQR_line_MHz": 102}, "O1": {"Vzz_1e21_V_per_m2": -8.82, "asymmetry": 0.47, "isotope": "17O", "quadrupole_coupling_size_MHz": 5.46, "highest_NQR_line_MHz": 1.57}, "O2": {"Vzz_1e21_V_per_m2": -6.79, "asymmetry": 0.44, "isotope": "17O", "quadrupole_coupling_size_MHz": 4.21, "highest_NQR_line_MHz": 1.22}}}, "structure": {"cell": {"a": 5.503, "b": 4.882, "c": 5.571, "beta": 119.62}, "sites": [["Re", "4e", 0.2324, 0.0071, 0.2149], ["O", "4e", 0.1197, 0.6995, 0.37], ["O", "4e", 0.3887, 0.1818, 0.5941]], "relaxed_in": "r²SCAN", "starting_structure": "a calculated one from the Materials Project"}, "ground_state": {"method": "r²SCAN", "program": "dft", "energy_above_hull_meV_per_atom": 86, "magnetic_order": "antiferromagnetic"}, "notes_on_the_results": {"notes": ["By Löwdin's projections, Re's d orbitals hold 5.06 electrons, and dxy + dx²−y² − (dxz + dyz)/2 − dz² is +0.01, with z along the axis of Vzz. These counts move charge from anions to cations, so they compare only between sites with like neighbours, and to about 0.03 electron. A positive imbalance makes Vzz more positive, but uneven p orbitals, which aren't counted, often outweigh it.", "At O1 and O2, a coarser mesh of k-points may change the gradient by up to a quarter, or by 0.04 × 10²¹ V/m² where it is small.", "The remaining notes are on the crystal's structure and ground state.", "The crystal lies 86 meV per atom above another structure of this formula, a measured one (COD 9009092) in space group Pbcn.", "Spin–orbit coupling takes the ground state's density of states at the Fermi level from 0.09 to 0.13 per eV per atom."]}, "run_times": {"this_property": ["r²SCAN single point with electric field gradients, 2 runs (24 atoms, spin-polarised, 800 eV cutoff): 3.0 min (336 k-points) and 18 min (720 k-points) on 16 vCPUs (AMD EPYC).", "r²SCAN single point (24 atoms, 336 k-points, spin-polarised): 1.8 min on 16 vCPUs (AMD EPYC).", "Together these used 6.1 vCPU-hours."]}}